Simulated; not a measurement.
{"formula": "La3AgSiSe7", "space_group": "P6_3", "property": "point defect", "of": {"defect": "Ag on La's site"}, "method": {"name": "DD-RSH-CAM supercell at one k-point, with the atoms held where r²SCAN left them after a search in PBEsol, and corrected for its size", "program": "VASP 6.6.1, with our DFT code for the band gap and the permittivities, and pydefect 0.10.1 for the correction"}, "notes": ["Charges from +2 to −4 were calculated, in a supercell of 48 atoms whose images lie 10.9 Å apart. There, at one mean-value k-point, away from Γ, VASP relaxed 25 defect structures with PBEsol, and then, with r²SCAN, the best at each charge that the defect held. A relaxation stops, often at its first step in the second functional, once it is predicted to gain under 4 meV more in the first or 8 meV in the second, and that gain is counted. One that runs out of steps may have up to 50 meV left. The size correction (after Kumagai and Oba) uses a static permittivity of 15.5 to 16.1 by axis.", "VASP then ran DD-RSH-CAM on six of the defect's structures and on the perfect cell, with the atoms held. Those are the states that were stable in r²SCAN or might become so, with any other spin that lay lowest in PBEsol but that neither of the two could hold, and the hybrid hasn't tested any other charge. The valence-band top is the perfect cell's highest level, moved by r²SCAN's step from its k-point to the true top, and the gap of 2.5 eV is DD-RSH-CAM's by our DFT code. DD-RSH-CAM's share of exact exchange falls from 100% at short range to 13% at long range, which is the inverse of the crystal's electronic permittivity, and is half way between at 0.4 Å.", "The remaining notes are on the crystal's structure and ground state.", "r²SCAN puts Cu's and Ag's filled d levels too high, so such a compound's gap is typically 0.6 to 1.1 eV too narrow, and can close."], "caution": "Some of these results are doubtful; see the notes after them.", "structure": {"cell": {"a": 10.9, "c": 6.103}, "sites": [["Ag", "2a", 0, 0, 0], ["La", "6c", 0.1247, 0.3578, 0.4606], ["Si", "2b", "1/3", "2/3", 0.8696], ["Se", "2b", "1/3", "2/3", 0.2381], ["Se", "6c", 0.0916, 0.266, 0.9745], ["Se", "6c", 0.1125, 0.5884, 0.7249]], "relaxed_in": "r²SCAN", "starting_structure": "a measured one from the Crystallography Open Database"}, "values": {"stable_charges": null, "transition_levels": null}, "ground_state": {"method": "r²SCAN", "program": "our DFT code", "energy_above_hull_meV_per_atom": 0, "magnetic_order": "none"}, "notes_on_the_results": {"notes": ["Its levels in DD-RSH-CAM aren't settled, since at a charge of +1 a carrier has a wide orbital, which in so small a cell gains up to 0.2 eV too much by exchange with itself.", "Counting from the valence-band top, the study from r²SCAN's energies, in HSE06's gap of 2.4 eV, has (0/−1) unsettled at 0.43 eV; (−1/−2) at 0.96 eV. That puts (−1/−2) 1.40 eV below HSE06's conduction-band bottom. That study's energy at a charge of −1 isn't plain r²SCAN's, whose self-interaction tends to spread a carrier. The trapped hole's energy is taken from its orbital, as calculated in the same structure without that carrier.", "These further numbers aren't settled. By DD-RSH-CAM's own states, at +2, +1, 0, −1 and −2, (+1/0) lies 0.17 eV above the valence-band top, (0/−1) lies 0.42 eV above the valence-band top and (−1/−2) lies 0.84 eV above the valence-band top. The energy of so spread a hole depends on the cell. At its one k-point, the perfect crystal's highest filled level lies 0.10 eV below the valence-band top, and the hole gains up to 0.23 eV by exchange with itself.", "The remaining notes are on the crystal's structure and ground state.", "Its volume ends 8% larger than in the measured structure from which it began, which is beyond the usual error."], "on_the_method": {"known_error": "This sort of defect wasn't checked systematically, but donors' levels deeper than 0.1 eV were 0.4 eV from measured ones on average, and anion vacancies' 0.2 eV."}}, "run_times": {"this_property": ["Our DFT code, r²SCAN DFPT permittivity and Born charges with their ground state (24 atoms, 45 k-points, further k-points of its own for the field's response): 64 s on 16 vCPUs (AMD EPYC).", "Our DFT code, RPA@r²SCAN dielectric matrix at one q-point with its ground state (24 atoms, 2 k-points, 2,620 empty bands, 100 eV screening cutoff): 6.3 min on 16 vCPUs (Intel Xeon).", "Our DFT code, DD-RSH-CAM single point (24 atoms, 36 k-points): 5.6 min on 32 vCPUs (Intel Xeon).", "Our DFT code, DD-RSH-CAM's screened stand-in single point with band energies (24 atoms, 36 k-points, bands at 2 k-points): 11 min on 32 vCPUs (Intel Xeon).", "Our DFT code, r²SCAN single point (24 atoms, 36 k-points): 45 s on 4 vCPUs (Intel Xeon).", "Our DFT code, HSE06 single point with band energies (24 atoms, 36 k-points, bands at 2 k-points): 6.8 min on 32 vCPUs (Intel Xeon).", "Our DFT code, r²SCAN single point with band energies (24 atoms, 45 k-points, bands at 4 k-points): 52 s on 4 vCPUs (Intel Xeon).", "Our DFT code, r²SCAN DFPT Γ-point phonons, permittivity and Born charges with their ground state (24 atoms, 45 k-points, further k-points of its own for the field's response): 3.1 min on 16 vCPUs (AMD EPYC).", "pydefect, finite-size charge corrections, 42 runs: 1 to 5 s each on 4 vCPUs (AMD EPYC), summing to 1.8 min.", "Its runs, timed or not, include those on the perfect crystal, and the semilocal search for the defect's structures."]}}